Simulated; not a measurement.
{"formula": "Sr3Mn2ZrO9", "space_group": "P-3m1", "property": "magnetocrystalline anisotropy and orbital moments", "method": {"name": "r²SCAN with spin–orbit coupling, in the projected form, by second variation", "program": "dft", "known_error": "On insulators with first-row d³ or high-spin d⁵ ions in our tests, it missed the measured anisotropy by up to 0.35 meV per magnetic atom. On eight of those in the DFT code, second variation missed by up to 0.13 meV, which was half of that crystal's measured value, and gave the wrong sign for one with a tiny anisotropy. r²SCAN has no unique form for spins that can tilt. On 60 random magnets with small cells, in the DFT code but with older PAW data and coarser k-meshes, the spin–orbit part in its multicollinear form, which we trust less, differed from the projected form's by a median of 21%, and had the other sign for 6. In the projected form, second variation came within 10% of self-consistent runs for 56 of the 58 of those that had both."}, "notes": ["In the calculated order, spins are opposed in all of the Mn–Mn pairs at 3.86 Å and in none at 5.51 Å. The real crystal's pattern can be another.", "Spin–orbit coupling is added to the collinear state by second variation. In r²SCAN the spin moments within atomic spheres are Mn ±2.42 μB. This calculation leaves out the U, so its moments and gap differ from the ground state's. Without spin–orbit coupling, and on a rough k-mesh, the gap is about 2.1 eV.", "The anisotropy is for 0 K, and includes the dipolar energy. We haven't tested the orbital moments against measurements.", "The remaining notes are on the crystal's structure and ground state.", "In our tests on oxides, the gap in r²SCAN with a U missed measured ones by 0.5 eV on average, and was about as often too wide as too narrow.", "r²SCAN+U can choose the wrong magnetic order, or give one to a crystal that really has none."], "caution": "Some of these results are doubtful; see the notes after them.", "values": {"anisotropy_constant_MJ_per_m3": -0.019, "anisotropy_energy_meV_per_magnetic_atom": -0.011, "easy_plane_at_right_angles_to": "c", "direction_is_clear_of_the_known_error": false, "orbital_moments_μB": {"spins along c": {"Mn": -0.015}, "spins along a": {"Mn": -0.015}}}, "structure": {"cell": {"a": 5.514, "c": 6.796}, "sites": [["Sr", "1a", 0, 0, 0], ["Sr", "2d", "1/3", "2/3", 0.3158], ["Mn", "2d", "1/3", "2/3", 0.8392], ["Zr", "1b", 0, 0, 0.5], ["O", "3e", 0.5, 0, 0], ["O", "6i", 0.1741, 0.8259, 0.6781]], "relaxed_in": "r²SCAN+U (U = 1.7 eV on Mn)", "starting_structure": "a calculated one from the Alexandria database"}, "ground_state": {"method": "r²SCAN+U", "program": "dft", "energy_above_hull_meV_per_atom": 13, "magnetic_order": "antiferromagnetic"}, "notes_on_the_results": {"notes": ["The spins come out lying in the plane at right angles to c. Along c they cost 0.0107 meV per magnetic atom more, so K = −0.0191 MJ/m³, to within about 0.0025 from the k-points and their smearing. K is less than semilocal functionals usually miss by in an insulator, so which direction is easier isn't settled.", "In meV per magnetic atom, the energy along a less that along c is made of −0.0022 from spin–orbit coupling in second variation and −0.0085 from the dipolar fields between the atoms (without a sample's shape). Half the change in each element's spin–orbit energy is Sr −0.0002, Mn −0.0020, Zr +0.0001, O −0.0001. That splits what two elements cause together equally between them, and would add up to the first part if second order were exact.", "Orbital moments are means over a site's atoms, projected on orthogonalised (Löwdin) atomic orbitals, in second variation, and positive where parallel to the atom's spin.", "The dipolar part is summed over the spin density of the run without spin–orbit coupling. It leaves out each atom's field on itself, taking an atom to be all the points that lie nearest to it. With touching spheres as the atoms, it would be −0.0083 meV per magnetic atom, in place of −0.0085.", "In its projected form, r²SCAN sees the spin density only along the direction that is being tested, so a tilt of the spins away from that direction has no exchange field.", "The finest k-mesh has 512 points, with a smearing of 0.05 eV. The directions are compared by their free energies at that smearing. The PAW data and the cutoff, of 594 eV, are the defaults of the DFT code."]}, "run_times": {"this_property": ["r²SCAN single point (15 atoms, 4×4×4 k-mesh, spin-polarised): 16 s on 4 vCPUs (Intel Xeon).", "NumPy and SciPy, dipolar sum over the spin density: 11 s on 4 vCPUs (Intel Xeon).", "r²SCAN single point with force-theorem magnetic anisotropy, continued from the converged state (15 atoms, 4×4×4 k-mesh, 8×8×8 k-mesh for the non-self-consistent bands, spin-polarised): 2.2 min on 4 vCPUs (Intel Xeon).", "Together these used 11 vCPU-minutes."]}}